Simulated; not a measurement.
{"property": "hyperfine couplings of a paramagnetic defect, as ESR and ENDOR would see them", "host": "rutile SnO₂", "formula": "SnO2", "defect": "In on a site of Sn next to In on a site of Sn", "symbol": "In_Sn–In_Sn", "charge": 1, "spin_S": "3/2", "method": "Every coupling is calculated by DFT, and not measured, in the plane-wave PAW program VASP 6.6.1 (a patched build), with the tensors as in Szász, Hornos, Marsman and Gali (Phys. Rev. B 88, 075202). Each is under its method's name: the screened hybrid HSE06; DD-PBE0, an unscreened hybrid with a share of 1/ε∞ = 0.243 of exact exchange (with ε∞ from r²SCAN in our DFT code); the meta-GGA r²SCAN; or the GGA PBEsol. With less exact exchange a trapped carrier tends to spread further. The cell has 120 sites, on r²SCAN's lattice from our DFT code, with the Γ point alone, a cutoff of 400 eV and the PAW files In_d, O and Sn_d_GW. The starting structure and the spin came from an earlier search over sites, shapes and spins, in r²SCAN and HSE06 in our DFT code. HSE06 relaxed it at that spin, aiming at forces under 0.05 eV/Å. Each method was then made self-consistent at that one structure and spin, from HSE06's orbitals. The contact term includes VASP's perturbative term for the core's polarisation at O, which VASP finds with a GGA's potential in every method. It leaves out the frozen core's polarisation at In and Sn. No zero-field splitting is given, since this method can't give one for spins on heavier atoms or on separate anions. The calculation is scalar-relativistic, with no spin–orbit coupling, and so has no g shift and no orbital term. It has no vibrations either. Nuclear spins, moments and abundances are from EasySpin's table, after Stone (IAEA INDC(NDS)-0658 and 0650).", "lab_check": "For nuclei other than transition-metal guests' own, the method passed its check against 73 measured couplings of 45 centres: HSE06's median error in a coupling's size was 7%, with 65 within 30%. DD-PBE0's was 7%, r²SCAN's 10% and PBEsol's 19%. HSE06's median error in 16 measured quadrupole couplings' sizes was 8%, and 58 of 71 centres had the point group of their source's model. Signs weren't checked, and many of the measured values were read from abstracts or from others' tables. Another 8 measured centres have no finished calculation.", "known_error": "In tests in HSE06 on a few centres, the largest coupling of the atom with the most spin changed by up to 7% in a cell twice as large (5 centres, in SiC, AlN, Si₃N₄ and HfO₂), by up to 3% with a higher cutoff and finer grids (9 centres), and by under 1% when relaxed further (10). In the first two of those tests, weaker couplings changed by up to 11% and 6%. All of those were at the Γ point. For five more centres in smaller cells of InGaZnO₄, In₂O₃ and ZnO, three of them at a mean-value point, the higher cutoff and finer grids changed none by over 4%. In narrower gaps the spin reaches further, and the errors are larger: for Se⁺ in Si, in PBEsol, 512 sites on a mesh changed the nearest Si's coupling by about 20%, and a weaker one by over a factor of two. Each PAW file was tested on a few small radicals or free ions, against all-electron X2C in PySCF in the same functional, with the coupling's operator by our own code. Each isotope below has VASP's error in a for the worst test with s-like spin, and for the worst with pure p or d spin, whose a comes from polarisation alone, where there was such a test. Those errors are percentages of the all-electron HSE06 value, and a positive one lies on the side away from zero. With p or d spin, much of r²SCAN's and PBEsol's difference from HSE06 in a is this error in the core's treatment, so b and the atoms' spins compare the functionals more fairly. The field gradients weren't tested in that way. Quadrupole couplings of B, Zn, Ga, Ge and In may be somewhat off. Searching 61 defects again, with three times the random moves, found a lower state at 7 of their 183 stable charges (4%).", "definitions": "Couplings are for H = S·A·I, with the state's whole spin S, and include the sign of the isotope's magnetic moment. The isotropic part a is the contact term. The axial part b is half of the dipolar principal value of largest size, so an axial tensor has a + 2b along its axis and a − b across it. At g = 2, 28.0 MHz splits a line by 1 mT. Vzz is the electric field gradient's principal value of largest size, and η is |Vxx − Vyy|/|Vzz|. In the methods other than HSE06, b and Vzz are from the principal values whose axes lie nearest to HSE06's. An atom's spin is the net spin, in electrons, of all the space that is nearer to it than to any other atom, so a vacancy's is shared among its neighbours. The parts by angular momentum are those within its PAW sphere, which misses much of a diffuse orbital and can take in some of a neighbour's. Places are in Å from the defect's middle. They and the axes are in the Cartesian frame of the primitive cell below. A small v is a vacancy.", "notes": ["The search met a lower state, at this charge or another, in which the host had rearranged further or another defect had formed. That state wasn't taken as a start.", "The search's lowest state has opposed spins, whose couplings one determinant can't give, so the state with those spins parallel is given by our choice.", "Another state, with Sz = 1/2, was relaxed too, and in HSE06 lies 0.00 eV above this one, which is too close to tell which is the ground state. That one has opposed spins, and so is a mixture of spin states, whose own energies usually lie further apart.", "In PBEsol a level is partly filled, or a filled one lies above an empty one, so there the state isn't a gapped ground state at this spin."], "structure_in_HSE06": {"in_words": "One In lies on a 6-fold site of Sn, with 6 O at 2.06 to 2.29 Å. One In lies on a 6-fold site of Sn, with 6 O at 2.07 to 2.30 Å. Those two atoms are 4.05 Å apart.", "atoms_as_element_x_y_z_spin": ["In 1.38 -1.28 0.76 -0.01", "In -1.38 1.28 -0.76 -0.01", "O 2.71 -2.84 0.83 0.01", "O -2.19 2.09 0.96 0.00", "O -2.18 2.09 -2.49 0.00", "O 2.11 -0.26 -0.90 0.02", "O -2.63 -0.41 -0.77 0.03", "O 0.30 2.55 -0.76 0.02", "O 2.11 -0.30 2.49 0.01", "O 0.25 -2.17 -0.83 0.02", "O -0.30 0.17 0.93 0.92", "O 0.24 -2.23 2.51 0.90", "O -0.26 0.17 -2.44 0.90"]}, "spin_on_all_atoms_by_element": {"HSE06": {"In": -0.02, "O": 3.06, "Sn": -0.04}, "DD-PBE0": {"In": -0.02, "O": 3.06, "Sn": -0.04}, "r²SCAN": {"In": -0.02, "O": 3.08, "Sn": -0.06}, "PBEsol": {"In": -0.02, "O": 3.08, "Sn": -0.06}}, "isotopes": {"¹¹⁵In": {"I": "9/2", "γ/2π_MHz/T": 9.386, "Q_barn": 0.77, "natural_abundance_percent": 95.71, "tests_on_radicals": {"with s-like spin": {"all_electron_a_in_HSE06_MHz": 3007, "VASP's_error_percent": {"HSE06": -3, "r²SCAN": 0, "PBEsol": 1}}, "with pure p spin": {"all_electron_a_in_HSE06_MHz": -489, "VASP's_error_percent": {"HSE06": -3, "r²SCAN": 2, "PBEsol": -2}}, "VASP's_error_in_b_in_HSE06_percent": 0}}, "¹⁷O": {"I": "5/2", "γ/2π_MHz/T": -5.774, "Q_barn": -0.0256, "natural_abundance_percent": 0.038, "tests_on_radicals": {"with s-like spin": {"all_electron_a_in_HSE06_MHz": -275, "VASP's_error_percent": {"HSE06": 3, "r²SCAN": 15, "PBEsol": 6}}, "with pure p spin": {"all_electron_a_in_HSE06_MHz": -58.8, "VASP's_error_percent": {"HSE06": 5, "r²SCAN": 69, "PBEsol": 19}}, "VASP's_error_in_b_in_HSE06_percent": 2}}, "¹¹⁹Sn": {"I": "1/2", "γ/2π_MHz/T": -15.966, "natural_abundance_percent": 8.59, "tests_on_radicals": {"with s-like spin": {"all_electron_a_in_HSE06_MHz": -4108, "VASP's_error_percent": {"HSE06": -2, "r²SCAN": -3, "PBEsol": 4}}, "with pure p spin": {"all_electron_a_in_HSE06_MHz": -1134, "VASP's_error_percent": {"HSE06": -9, "r²SCAN": -22, "PBEsol": 8}}, "VASP's_error_in_b_in_HSE06_percent": 0}}}, "about_the_shells": "No symmetry was imposed on the runs. The approximate point group has those of the crystal's operations that keep the nearby atoms within 0.07 Å (0.2 Å in a flexible network, if its bonds match), and the main spins and their couplings within 15%, in HSE06 or on a mesh if one was run. Spins and tensors are averaged over it, since the supercell and its k-point often have less symmetry than the defect. Where they split like nuclei by more than that, the group found is too low. A shell is the nuclei of one element that lie about as far from the defect's middle and whose principal values match within about 5% of the largest, by symmetry or by chance. Its values are their mean, and its place, neighbours and axis are those of one of them. Only the defect's own atoms, those with the most spin and the most strongly coupled are given, and none that lies nearly as close to the defect's image in the next cell. The values are for one frozen structure, whose spin can be gathered on fewer atoms than ESR finds. A real centre that hops or tunnels between like distortions shows their average, and one on another of the host's sites may differ.", "approximate_point_group": "C1", "shells": [{"nucleus": "¹¹⁵In", "count": 1, "role": "the defect's own", "place_Å": "1.38 -1.28 0.76", "from_the_nearest_atom_with_the_most_spin_Å": 2.22, "neighbours": "6 O at 2.06 to 2.29 Å", "spin_on_each_atom": {"HSE06": -0.008, "DD-PBE0": -0.008, "r²SCAN": -0.009, "PBEsol": -0.008}, "spin_in_its_sphere_in_HSE06": {"s": -0.005, "p": -0.009}, "isotropic_a_MHz": {"HSE06": -39.7, "DD-PBE0": -39.1, "r²SCAN": -44.8, "PBEsol": -45.4}, "axial_b_MHz": {"HSE06": -0.62, "DD-PBE0": -0.62, "r²SCAN": -0.56, "PBEsol": -0.63}, "principal_values_in_HSE06_MHz": [-41.0, -39.4, -38.7], "axis_of_b_in_HSE06": "0.87 -0.10 -0.48", "quadrupole_coupling_eQVzz/h_MHz": {"HSE06": 162, "DD-PBE0": 162, "r²SCAN": 144, "PBEsol": 140}, "η_in_HSE06": 0.59}, {"nucleus": "¹¹⁵In", "count": 1, "role": "the defect's own", "place_Å": "-1.38 1.28 -0.76", "from_the_nearest_atom_with_the_most_spin_Å": 2.29, "neighbours": "6 O at 2.07 to 2.30 Å", "spin_on_each_atom": {"HSE06": -0.009, "DD-PBE0": -0.009, "r²SCAN": -0.01, "PBEsol": -0.008}, "spin_in_its_sphere_in_HSE06": {"s": -0.004, "p": -0.008, "d": -0.002}, "isotropic_a_MHz": {"HSE06": -33.7, "DD-PBE0": -33.2, "r²SCAN": -36.9, "PBEsol": -42.6}, "axial_b_MHz": {"HSE06": -0.71, "DD-PBE0": -0.71, "r²SCAN": -0.67, "PBEsol": -0.44}, "principal_values_in_HSE06_MHz": [-35.2, -33.1, -32.9], "axis_of_b_in_HSE06": "-0.69 0.73 0.03", "quadrupole_coupling_eQVzz/h_MHz": {"HSE06": 219, "DD-PBE0": 219, "r²SCAN": 198, "PBEsol": 183}, "η_in_HSE06": 0.03}, {"nucleus": "¹⁷O", "count": 1, "role": "the one with the most spin in HSE06", "place_Å": "-0.30 0.17 0.93", "neighbours": "1 Sn at 2.13 Å and 2 In at 2.22 to 2.29 Å", "spin_on_each_atom": {"HSE06": 0.925, "DD-PBE0": 0.923, "r²SCAN": 0.85, "PBEsol": 0.664}, "spin_in_its_sphere_in_HSE06": {"s": 0.013, "p": 0.731}, "isotropic_a_MHz": {"HSE06": -16.7, "DD-PBE0": -16.6, "r²SCAN": -33.2, "PBEsol": -7.78}, "core's_part_of_a_in_HSE06_MHz": 38.6, "axial_b_MHz": {"HSE06": -44.2, "DD-PBE0": -44.2, "r²SCAN": -40.9, "PBEsol": -30.0}, "principal_values_in_HSE06_MHz": [-105, 28.1, 27.0], "axis_of_b_in_HSE06": "0.73 0.68 0.04", "quadrupole_coupling_eQVzz/h_MHz": {"HSE06": -14.1, "DD-PBE0": -14.1, "r²SCAN": -12.5, "PBEsol": -7.38}, "η_in_HSE06": 0.2}, {"nucleus": "¹⁷O", "count": 1, "place_Å": "-0.26 0.17 -2.44", "from_the_nearest_atom_with_the_most_spin_Å": 3.37, "neighbours": "2 Sn at 2.16 to 2.18 Å and 1 In at 2.30 Å", "spin_on_each_atom": {"HSE06": 0.902, "DD-PBE0": 0.9, "r²SCAN": 0.744, "PBEsol": 0.526}, "spin_in_its_sphere_in_HSE06": {"s": 0.013, "p": 0.716}, "isotropic_a_MHz": {"HSE06": -17.1, "DD-PBE0": -16.9, "r²SCAN": -29.3, "PBEsol": -6.37}, "core's_part_of_a_in_HSE06_MHz": 37.8, "axial_b_MHz": {"HSE06": -43.9, "DD-PBE0": -43.9, "r²SCAN": -36.8, "PBEsol": -25.0}, "principal_values_in_HSE06_MHz": [-105, 27.1, 26.7], "axis_of_b_in_HSE06": "0.71 0.70 -0.01", "quadrupole_coupling_eQVzz/h_MHz": {"HSE06": -13.7, "DD-PBE0": -13.6, "r²SCAN": -10.3, "PBEsol": -4.76}, "η_in_HSE06": 0.25}, {"nucleus": "¹⁷O", "count": 1, "place_Å": "0.24 -2.23 2.51", "from_the_nearest_atom_with_the_most_spin_Å": 2.93, "neighbours": "2 Sn at 2.16 to 2.17 Å and 1 In at 2.29 Å", "spin_on_each_atom": {"HSE06": 0.902, "DD-PBE0": 0.9, "r²SCAN": 0.701, "PBEsol": 0.493}, "spin_in_its_sphere_in_HSE06": {"s": 0.013, "p": 0.715}, "isotropic_a_MHz": {"HSE06": -17.0, "DD-PBE0": -16.9, "r²SCAN": -27.1, "PBEsol": -6.04}, "core's_part_of_a_in_HSE06_MHz": 37.8, "axial_b_MHz": {"HSE06": -43.9, "DD-PBE0": -43.9, "r²SCAN": -34.6, "PBEsol": -22.7}, "principal_values_in_HSE06_MHz": [-105, 27.0, 26.8], "axis_of_b_in_HSE06": "-0.70 0.71 -0.04", "quadrupole_coupling_eQVzz/h_MHz": {"HSE06": -13.7, "DD-PBE0": -13.6, "r²SCAN": -9.22, "PBEsol": -3.59}, "η_in_HSE06": 0.26}, {"nucleus": "¹¹⁹Sn", "count": 1, "place_Å": "-1.28 1.21 2.51", "from_the_nearest_atom_with_the_most_spin_Å": 2.13, "neighbours": "6 O at 2.00 to 2.13 Å", "spin_on_each_atom": {"HSE06": -0.007, "DD-PBE0": -0.007, "r²SCAN": -0.008, "PBEsol": -0.007}, "spin_in_its_sphere_in_HSE06": {"s": -0.004, "p": -0.007, "d": -0.003, "f": 0.001}, "isotropic_a_MHz": {"HSE06": 48.3, "DD-PBE0": 48.0, "r²SCAN": 53.4, "PBEsol": 67.0}, "axial_b_MHz": {"HSE06": 1.97, "DD-PBE0": 1.95, "r²SCAN": 2.04, "PBEsol": 1.67}, "principal_values_in_HSE06_MHz": [52.2, 47.5, 45.1], "axis_of_b_in_HSE06": "-0.57 0.50 0.65"}, {"nucleus": "¹¹⁹Sn", "count": 1, "place_Å": "-1.29 1.18 -4.05", "from_the_nearest_atom_with_the_most_spin_Å": 5.17, "neighbours": "6 O at 2.01 to 2.16 Å", "spin_on_each_atom": {"HSE06": -0.006, "DD-PBE0": -0.006, "r²SCAN": -0.007, "PBEsol": -0.006}, "spin_in_its_sphere_in_HSE06": {"s": -0.003, "p": -0.007, "d": -0.003, "f": 0.001}, "isotropic_a_MHz": {"HSE06": 39.8, "DD-PBE0": 39.7, "r²SCAN": 44.3, "PBEsol": 54.2}, "axial_b_MHz": {"HSE06": 1.93, "DD-PBE0": 1.91, "r²SCAN": 1.85, "PBEsol": 1.33}, "principal_values_in_HSE06_MHz": [43.7, 39.0, 36.7], "axis_of_b_in_HSE06": "0.54 -0.56 0.63"}, {"nucleus": "¹¹⁹Sn", "count": 1, "place_Å": "1.27 -1.17 4.10", "from_the_nearest_atom_with_the_most_spin_Å": 3.79, "neighbours": "6 O at 2.01 to 2.17 Å", "spin_on_each_atom": {"HSE06": -0.006, "DD-PBE0": -0.006, "r²SCAN": -0.007, "PBEsol": -0.006}, "spin_in_its_sphere_in_HSE06": {"s": -0.003, "p": -0.006, "d": -0.003, "f": 0.001}, "isotropic_a_MHz": {"HSE06": 37.4, "DD-PBE0": 37.4, "r²SCAN": 45.2, "PBEsol": 52.5}, "axial_b_MHz": {"HSE06": 1.84, "DD-PBE0": 1.82, "r²SCAN": 1.7, "PBEsol": 1.16}, "principal_values_in_HSE06_MHz": [41.1, 36.8, 34.4], "axis_of_b_in_HSE06": "0.52 0.61 0.60"}], "agreement_between_methods": {"about": "Each is against HSE06. The overlap is 1 − Σ|s − s′|/Σ(|s| + |s′|) over all atoms, and is 1 where their spins are the same. The counts and the mean are over the shells above that have a principal value of 5 MHz or more in HSE06, and the mean is of the changes' sizes, in the principal value whose axis lies nearest to that of HSE06's largest. DD-PBE0 has nearly HSE06's share of exact exchange in this host, so their agreement is little test.", "DD-PBE0": {"overlap_of_the_atoms'_spins": 1.0, "shells_with_the_same_sign_of_a": "8 of 8", "same_strongest_shell": true, "mean_change_in_the_largest_principal_value_percent": 1}, "r²SCAN": {"overlap_of_the_atoms'_spins": 0.85, "shells_with_the_same_sign_of_a": "8 of 8", "same_strongest_shell": true, "mean_change_in_the_largest_principal_value_percent": 10}, "PBEsol": {"overlap_of_the_atoms'_spins": 0.66, "shells_with_the_same_sign_of_a": "8 of 8", "same_strongest_shell": false, "mean_change_in_the_largest_principal_value_percent": 34}}, "host_crystal": {"space_group": "P4_2/mnm", "primitive_cell_Å": ["0.0000 0.0000 3.2007", "4.7596 0.0000 0.0000", "0.0000 4.7596 0.0000"], "supercell_matrix": [[-2, 2, -1], [2, -1, -2], [-2, -2, 1]], "nearest_image_Å": 12.4}, "run_times": ["a rough start in PBEsol or PBEsol+U, an HSE06 relaxation, and the couplings in HSE06 and then in the three other methods, in VASP (120 atoms): 4,200 s on 16 vCPUs (Intel Xeon).", "a rough start in PBEsol or PBEsol+U and an HSE06 relaxation of the other state, in VASP (120 atoms): 2,895 s on 16 vCPUs (AMD EPYC)."]}